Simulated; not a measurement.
{"formula": "Tl2CrF6", "space_group": "P-3m1", "property": "relaxed structure and formation energy", "method": {"name": "r²SCAN+U (U = 1 eV on Cr)", "program": "our DFT code", "known_error": "On oxides and halides with a U in our tests, it missed measured formation enthalpies by 0.03 eV per atom and volumes by 1% on average. Its competing phases and elements may have used any of our builds. Put on one zero, their energies agreed within 0.13 meV per atom in nine of ten, but about one magnetic run in fifty ended in another state."}, "notes": ["A learned potential took the relaxation's first steps, and DFT finished it. No distortion of lower symmetry was looked for, except any that an order of spins or orbitals brings, so the crystal may be unstable against one.", "The values with spin–orbit coupling rest on a further run, with no atom moved and the spins started along c. All the others leave it out. In our tests on six compounds, our DFT code and VASP differed by 0.01 eV per atom on average in the coupling's effect on the formation energy.", "The hull is built from a list of measured and predicted phases of these elements, in the same method. Most of those were relaxed by a learned potential and then loosely by DFT, which in a few left the potential's cell as it was.", "The energies of the metals with a U, and of O₂, F₂ and Cl₂, each have a shift that is fitted to measured formation enthalpies.", "In our tests on fluorides of Cr and Co, the method favoured the metal's higher valence by about 0.2 eV per metal atom, which bears on the energy above the hull.", "The formation energy is relative to hcp Tl, Cr's fitted energy and F₂'s fitted energy.", "Its gap is called direct or indirect in the zone of the magnetic cell, which is twice as large as the crystal's primitive cell and folds its bands.", "In our tests on five chlorides and bromides, the gap in r²SCAN with a U was up to 1.5 eV too narrow. We have tested no fluoride, whose gap may be several eV too narrow.", "r²SCAN+U can choose the wrong magnetic order, or give one to a crystal that really has none."], "caution": "Some of these results are doubtful; see the notes after them.", "values": {"formation_energy_eV_per_atom": -2.445, "energy_above_hull_meV_per_atom": 49, "band_gap_eV": 0.93, "gap_is_direct": false, "least_direct_gap_eV": 0.99, "density_g_per_cm3": 6.74, "volume_Å3_per_atom": 15.72, "magnetic_order": "antiferromagnetic", "kind_of_order_is_decided_in_this_method": false, "net_moment_μB_per_formula_unit": 0.0, "formation_energy_with_spin_orbit_eV_per_atom": -2.4, "band_gap_with_spin_orbit_eV": 0.92, "dimensions_of_bonding": 3, "is_polar": false, "nearest_neighbours_Å": {"Cr–F": 1.83, "Tl–F": 2.96}, "neighbours": {"Tl": "12 F (9 at 2.96 and 3 at 3.09 Å) [TlF₁₂ anticuboctahedron]", "Cr": "6 F at 1.83 Å [CrF₆ octahedron]", "F": "1 Cr at 1.83 Å and 4 Tl (3 at 2.96 and 1 at 3.09 Å)"}, "shortest_distances_of_other_pairs_Å": {"Tl–Cr": 3.67, "Tl–Tl": 3.88}, "lowest_mixture_of_other_formulas": [{"formula": "TlCrF4", "space_group": "C2/c", "share_of_atoms": 0.667, "formation_energy_eV_per_atom": -2.726, "structure_is_by_analogy": true}, {"formula": "TlF2", "space_group": "C2/c", "share_of_atoms": 0.333, "formation_energy_eV_per_atom": -2.032, "structure_is_from": "OQMD"}], "energy_above_that_mixture_meV_per_atom": 49}, "structure": {"cell": {"a": 5.858, "c": 4.761}, "sites": [["Tl", "2d", "1/3", "2/3", 0.3], ["Cr", "1a", 0, 0, 0], ["F", "6i", 0.1494, 0.8506, 0.7836]], "relaxed_in": "r²SCAN+U (U = 1 eV on Cr)", "before_relaxation": {"source": "a calculated one from the Alexandria database", "space_group": "P-3m1", "cell": {"a": 5.971, "c": 4.945}, "sites": [["Tl", "2d", "1/3", "2/3", 0.3001], ["Cr", "1a", 0, 0, 0], ["F", "6i", 0.1491, 0.8509, 0.7869]]}}, "notes_on_the_results": {"notes": ["The lowest orders that were compared lie within 1 meV per magnetic atom of each other, so in this method the crystal would order only below about 10 K, if at all, unless other pairs of spins couple more strongly.", "Through its 12 F, Tl shares faces with 8 Tl and 3 Cr, and corners with 6 Tl and 3 Cr. Through its 6 F, Cr shares faces with 6 Tl, and corners with 6 Tl.", "Another structure of this formula, one from the Materials Project in space group Fm-3m, lies 8 meV per atom above the crystal.", "The magnetic order is undecided, since the lowest states are too close to rank with confidence.", "The gap depends on the order: in r²SCAN+U and on the same k-points, another state, with a net moment of 2.0 μB per formula unit, has a gap that is 0.20 eV narrower.", "Occupations of the d shells' natural orbitals, out of 1 for each spin, with U = 1 eV on Cr: Cr, majority 0.97 × 2, 0.34 × 2, 0.27 and minority 0.29 × 2, 0.18, 0.15 × 2.", "The electrons with a U may settle in several states, and this is the lowest that a search found in this cell."]}, "run_times": {"relaxation_and_ground_state": ["The learned potential PET-OMat, first guess at the structure, which DFT may not use (9 atoms): 6 s on 4 vCPUs (AMD EPYC).", "Our DFT code, r²SCAN+U single point, 9 runs: from 9 s (9 atoms, 150 k-points, light settings) to 20 s (9 atoms, 384 k-points, spin-polarised) on 4 vCPUs (Intel Xeon), summing to 2.1 min.", "Our DFT code, r²SCAN+U single point, 2 runs (18 atoms, 72 k-points, spin-polarised, light settings): 8 to 13 s each on 16 vCPUs (Intel Xeon).", "Our DFT code, r²SCAN+U search for the lowest filling of the orbitals, 2 runs (spin-polarised, light settings): 18 s (18 atoms, 16 k-points) and 34 s (9 atoms, 18 k-points) on 4 vCPUs (Intel Xeon).", "Our DFT code, r²SCAN+U relaxation, 3 runs (spin-polarised): from 11 s (9 atoms, 150 k-points, 8 steps) to 32 s (18 atoms, 192 k-points, 2 steps) on 16 vCPUs (Intel Xeon), summing to 57 s.", "Our DFT code, r²SCAN+U single point with band energies, 3 runs (18 atoms, spin-polarised): from 6 s (45 k-points, bands at 15 k-points) to 35 s (192 k-points, bands at 157 k-points) on 16 vCPUs, summing to 62 s.", "Our DFT code, r²SCAN+U+SOC single point with band energies (18 atoms, 45 k-points, bands at 15 k-points): 32 s on 16 vCPUs (Intel Xeon).", "Together these used 58 vCPU-minutes."]}}